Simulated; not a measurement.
{"formula": "SrCa7Mn5Ti3O22", "space_group": "P1", "property": "orbital make-up of the electronic states", "method": {"name": "r²SCAN+U (U = 1.7 eV on Mn and 1.4 eV on Ti), with Löwdin's projections of the states", "program": "our DFT code", "known_error": "In our tests on eleven compounds of Cr to Ni, VASP's U, which acts on other orbitals than our DFT code's, gave the d states 1 to 9 points more of the valence edge, in one made the lowest empty state another band's, and moved the d states' centre up by up to 0.4 eV and the anion's p down by up to 0.6 in the five where those were compared, while another choice of orbitals often changes a share by 10 to 60% of itself."}, "notes": ["Our DFT code projects the states on free atoms' orbitals, made orthogonal by Löwdin's method, and our own script averages over energy, so counts and shares are approximate.", "A shell's centre is the mean energy of the middle 80% of its filled states, over all its element's atoms, and its marks are the means around their 10% and 90% points. Its count includes its share of the bonds, so a formally empty shell has one too.", "What a shell has below the lowest energy that is counted, as in the 2s bands of N, O and F, is left out, so its count can be short.", "Energies are from the valence-band top, and states are counted down to −12 eV. A shell may have gaps between its marks, so its centre is a mean and needn't be a level. Weight in a distant band can pull a mark far out, and the centre too.", "The U lowers the filled states of the shell that it acts on and raises the empty ones, so these figures depend on its size.", "The shares of the highest filled and the lowest empty state are means over any states that are degenerate with them. Those within 0.3 eV can differ, since a flatter band nearby can outweigh that state.", "The rest of the states lies in shells that aren't named, such as most elements' outer s, or in no orbital, as between the atoms. Most metals' empty p shells aren't projected on, so their neighbours' counts and shares take in part of that weight.", "The empty d shells of Sr and Ca are projected on for the shares, and not for the counts.", "The d shells of Sr and Ca are wide enough to take in part of the neighbours' states, so their weight in the filled states can be too high.", "The remaining notes are on the crystal's structure and ground state.", "In our tests on oxides, the gap in r²SCAN with a U missed measured ones by 0.5 eV on average, and was about as often too wide as too narrow.", "r²SCAN+U can choose the wrong magnetic order, or give one to a crystal that really has none."], "caution": "The crystal's structure or ground state is in some doubt; see the notes after the results.", "structure": {"cell": {"a": 7.619, "b": 7.714, "c": 7.616, "alpha": 89.3, "beta": 89.56, "gamma": 89.99}, "sites": [["Sr", "1a", -0.0004, -0.0119, -0.0072], ["Ca", "1a", 0.0095, 0.9478, 0.5035], ["Ca", "1a", 0.5098, 0.4701, 0.9501], ["Ca", "1a", 0.5206, 0.498, 0.478], ["Ca", "1a", 0.5193, 0.9777, 0.4582], ["Ca", "1a", 0.519, 0.9743, 0.9768], ["Ca", "1a", 0.9714, 0.4613, 0.9707], ["Ca", "1a", 0.9836, 0.4415, 0.5077], ["Mn", "1a", 0.2685, 0.1972, 0.7303], ["Mn", "1a", 0.7537, 0.217, 0.7284], ["Mn", "1a", 0.7569, 0.7128, 0.7325], ["Mn", "1a", 0.7561, 0.2301, 0.2375], ["Mn", "1a", 0.7625, 0.7364, 0.2338], ["Ti", "1a", 0.2516, 0.6914, 0.2327], ["Ti", "1a", 0.2569, 0.2401, 0.2459], ["Ti", "1a", 0.2622, 0.7122, 0.7316], ["O", "1a", 0.0038, 0.6853, 0.6978], ["O", "1a", 0.0043, 0.231, 0.2002], ["O", "1a", 0.0094, 0.2352, 0.7545], ["O", "1a", 0.0433, 0.8064, 0.2515], ["O", "1a", 0.2245, 0.9485, 0.7663], ["O", "1a", 0.2261, 0.6351, 0.9908], ["O", "1a", 0.2313, 0.4675, 0.3159], ["O", "1a", 0.2438, 0.1135, 0.4458], ["O", "1a", 0.3022, 0.7398, 0.4922], ["O", "1a", 0.2993, 0.1775, 0.0176], ["O", "1a", 0.3063, 0.4392, 0.7036], ["O", "1a", 0.4807, 0.7554, 0.1975], ["O", "1a", 0.5127, 0.7386, 0.779], ["O", "1a", 0.5146, 0.2601, 0.2812], ["O", "1a", 0.5207, 0.1403, 0.7134], ["O", "1a", 0.7212, 0.4642, 0.703], ["O", "1a", 0.7258, 0.2491, 0.9836], ["O", "1a", 0.7326, 0.7638, 0.4854], ["O", "1a", 0.7283, 0.9908, 0.2042], ["O", "1a", 0.7825, 0.4853, 0.268], ["O", "1a", 0.7934, 0.7149, 0.9833], ["O", "1a", 0.7999, 0.1782, 0.4849]], "relaxed_in": "r²SCAN+U (U = 1.7 eV on Mn and 1.4 eV on Ti)", "starting_structure": "a calculated one from the Alexandria database"}, "values": {"filled_shells": {"Mn 3d": {"electrons_per_atom": 4.9, "centre_eV": -3.82, "lower_mark_eV": -5.6, "upper_mark_eV": -1.0}, "Ti 3d": {"electrons_per_atom": 2.0, "centre_eV": -3.89, "lower_mark_eV": -5.1, "upper_mark_eV": -2.0}, "O 2p": {"electrons_per_atom": 5.1, "centre_eV": -2.94, "lower_mark_eV": -5.1, "upper_mark_eV": -1.2}}, "shares_within_0.3_eV_of_the_valence_band_top_percent": {"O 2p": 50, "Mn 3d": 40, "Ti 3d": 3, "Ca 3d": 1, "the rest": 6}, "shares_within_0.3_eV_of_the_conduction_band_bottom_percent": {"Mn 3d": 58, "O 2p": 29, "Ti 3d": 1, "Ca 3d": 1, "the rest": 10}, "shares_of_the_highest_filled_state_percent": {"O 2p": 52, "Mn 3d": 39, "Ti 3d": 2, "Ca 3d": 1, "the rest": 7}, "shares_of_the_lowest_empty_state_percent": {"Mn 3d": 61, "O 2p": 27, "Ti 3d": 1, "Ca 3d": 1, "the rest": 10}, "other_spins_edge_below_the_valence_band_top_eV": 0.26, "other_spins_edge_above_the_conduction_band_bottom_eV": 1.06, "top_and_bottom_have_opposite_spins": false}, "ground_state": {"method": "r²SCAN+U", "program": "our DFT code", "energy_above_hull_meV_per_atom": 94, "magnetic_order": "ferrimagnetic"}, "notes_on_the_results": {"notes": ["The remaining notes are on the crystal's structure and ground state.", "Against the structure on which the magnetic orders were first compared, the lowest one's relaxation strains the crystal by up to 1.3% and shifts atoms by up to 0.09 Å.", "The electrons with a U may settle in several states, and this is the lowest that a search found in this cell."]}, "run_times": {"this_property": ["Our DFT code, r²SCAN+U single point with density of states, 2 runs (38 atoms, 4×4×4 k-mesh, 8×8×8 k-mesh for the density of states, spin-polarised): 20 to 21 min each on 16 vCPUs (AMD EPYC).", "Of these, the runs added for the analysis of the shells (methods run: r²SCAN+U) used 5.7 vCPU-hours.", "Of these, the runs added for the analysis of the band edges (methods run: r²SCAN+U) used 5.2 vCPU-hours.", "A calculation may also rest on runs that weren't added for it."]}}